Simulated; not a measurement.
{"formula": "Mn3Pt12Au", "space_group": "P4/mmm", "property": "relaxed structure and formation energy", "method": {"name": "r²SCAN", "program": "our DFT code", "known_error": "On magnetic metals in our tests, it missed measured formation enthalpies by 0.08 eV per atom and volumes by 2% on average. Its competing phases and elements may have used any of our builds. Put on one zero, their energies agreed within 0.13 meV per atom in nine of ten, but about one magnetic run in fifty ended in another state."}, "notes": ["A learned potential took the relaxation's first steps, and DFT finished it. No distortion of lower symmetry was looked for, except any that an order of spins or orbitals brings, so the crystal may be unstable against one.", "The values with spin–orbit coupling rest on a further run, with no atom moved and the spins started along c. All the others leave it out. In our tests on six compounds, our DFT code and VASP differed by 0.01 eV per atom on average in the coupling's effect on the formation energy.", "The hull is built from a list of measured and predicted phases of these elements, in the same method. Most of those were relaxed by a learned potential and then loosely by DFT, which in a few left the potential's cell as it was.", "In our tests the cohesive energies of 22 transition metals missed by 0.4 eV per atom on average, and a compound carries its elements' errors in proportion.", "The states at the Fermi level are averaged over about 0.1 eV.", "A label such as Mn1 counts that element's sites, in the structure's order.", "The formation energy is relative to antiferromagnetic δ-Mn (lower in r²SCAN than its usual form), fcc Pt and fcc Au.", "Our list of phases has no other structure of this formula, so none was compared.", "r²SCAN can give a metal moments that are too large, or that the real one lacks, and can choose the wrong order."], "caution": "Some of these results are doubtful; see the notes after them.", "structure": {"cell": {"a": 3.921, "c": 15.783}, "sites": [["Mn", "1a", 0, 0, 0], ["Mn", "2g", 0, 0, 0.2474], ["Pt", "1c", 0.5, 0.5, 0], ["Pt", "1d", 0.5, 0.5, 0.5], ["Pt", "2h", 0.5, 0.5, 0.2465], ["Pt", "4i", 0, 0.5, 0.1234], ["Pt", "4i", 0, 0.5, 0.3691], ["Au", "1b", 0, 0, 0.5]], "relaxed_in": "r²SCAN", "before_relaxation": {"source": "a calculated one from the Alexandria database", "space_group": "P4/mmm", "cell": {"a": 3.939, "c": 15.915}, "sites": [["Mn", "1a", 0, 0, 0], ["Mn", "2g", 0, 0, 0.2477], ["Pt", "1c", 0.5, 0.5, 0], ["Pt", "1d", 0.5, 0.5, 0.5], ["Pt", "2h", 0.5, 0.5, 0.2456], ["Pt", "4i", 0, 0.5, 0.1232], ["Pt", "4i", 0, 0.5, 0.3679], ["Au", "1b", 0, 0, 0.5]]}}, "values": {"formation_energy_eV_per_atom": -0.376, "energy_above_hull_meV_per_atom": 17, "cohesive_energy_eV_per_atom": 5.46, "band_gap_eV": 0.0, "states_at_fermi_level_per_eV_per_atom": 0.77, "unenhanced_sommerfeld_coefficient_mJ_per_K2_per_mol_of_atoms": 1.82, "density_g_per_cm3": 18.5, "volume_Å3_per_atom": 15.16, "magnetic_order": "antiferromagnetic", "kind_of_order_is_decided_in_this_method": false, "net_moment_μB_per_formula_unit": 0.0, "formation_energy_with_spin_orbit_eV_per_atom": -0.359, "band_gap_with_spin_orbit_eV": 0.0, "states_at_fermi_level_with_spin_orbit_per_eV_per_atom": 0.79, "dimensions_of_bonding": 3, "is_polar": false, "nearest_neighbours_Å": {"Mn–Pt": 2.74, "Pt–Pt": 2.76, "Pt–Au": 2.77}, "neighbours": {"Mn1 and Mn2": "12 Pt at 2.74 to 2.77 Å [cuboctahedron]", "Pt1, Pt3 and Pt4": "8 Pt at 2.76 to 2.77 Å and 4 Mn at 2.76 to 2.77 Å [cuboctahedron]", "Pt2": "4 Au at 2.77 Å and 8 Pt at 2.85 Å [cuboctahedron]", "Pt5": "2 Mn at 2.74 Å, 8 Pt (2 at 2.76, 4 at 2.77 and 2 at 2.85 Å) and 2 Au at 2.85 Å [cuboctahedron]", "Au": "12 Pt (4 at 2.77 and 8 at 2.85 Å) [cuboctahedron]"}, "shortest_distances_of_other_pairs_Å": {"Mn–Mn": 3.91, "Au–Au": 3.92, "Mn–Au": 3.99}, "lowest_mixture_of_other_formulas": [{"formula": "MnPt5", "space_group": "Cmmm", "share_of_atoms": 0.562, "formation_energy_eV_per_atom": -0.357, "structure_is_from": "Alexandria"}, {"formula": "MnPt3", "space_group": "Pm-3m", "share_of_atoms": 0.375, "formation_energy_eV_per_atom": -0.515, "structure_is_from": "the Materials Project"}, {"formula": "Au", "share_of_atoms": 0.062}], "energy_above_that_mixture_meV_per_atom": 17}, "notes_on_the_results": {"notes": ["The magnetic order is undecided, since the lowest states are too close to rank with confidence."]}, "run_times": {"relaxation_and_ground_state": ["The learned potential PET-OMat, first guess at the structure, which DFT may not use (16 atoms): 11 s on 4 vCPUs (AMD EPYC).", "Our DFT code, r²SCAN single point, 4 runs (16 atoms, spin-polarised): from 30 s (32 k-points) to 66 s (196 k-points, light settings) on 4 vCPUs (Intel Xeon), summing to 3.4 min.", "Our DFT code, r²SCAN single point, 17 runs (spin-polarised): from 20 s (16 atoms, 256 k-points, light settings) to 2.9 min (32 atoms, 576 k-points) on 16 vCPUs, summing to 17 min.", "Our DFT code, r²SCAN relaxation, 4 runs (spin-polarised): from 29 s (16 atoms, 196 k-points, 5 steps) to 1.9 min (16 atoms, 1,152 k-points, 4 steps) on 16 vCPUs, summing to 4.5 min.", "Our DFT code, r²SCAN single point with band energies (32 atoms, 576 k-points, bands at 77 k-points, spin-polarised): 58 s on 16 vCPUs (AMD EPYC).", "Our DFT code, r²SCAN single point with density of states (32 atoms, 64 k-points, 512-point k-mesh for the density of states, spin-polarised): 65 s on 16 vCPUs (Intel Xeon).", "Our DFT code, r²SCAN+SOC single point with density of states (32 atoms, 64 k-points, 512-point k-mesh for the density of states): 8.6 min on 16 vCPUs (Intel Xeon).", "Together these used 8.8 vCPU-hours."]}}